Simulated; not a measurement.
{"formula": "Ti5MnRu4", "space_group": "P4/mmm", "property": "Bader charges", "method": {"name": "r²SCAN, with Bader's analysis of the density", "program": "our DFT code", "known_error": "In our tests on over 100 crystals, our DFT code's and VASP's mean charges of an element differed by 0.01 e in the median, and by about 0.3 e at most, in perchlorates, where our DFT code's match a calculation with all the electrons."}, "notes": ["Sites are numbered by element in the order of the structure's list, and are given only where an element's atoms differ by 0.05 e or more.", "A Bader charge is not an oxidation state: in a salt it's usually smaller, and in an alloy it also counts how the atoms share the space.", "Our own script averages the atoms' charges, and gives any maximum of the density on a bond between two like atoms of a non-metal or metalloid to those atoms.", "Electrons between the atoms, as in an electride, count as an atom's unless the density has a maximum there.", "The remaining notes are on the crystal's structure and ground state.", "r²SCAN can give a metal moments that are too large, or that the real one lacks, and can choose the wrong order."], "caution": "The crystal's structure or ground state is in some doubt; see the notes after the results.", "values": {"mean_charges_e": {"Ti": 1.38, "Mn": -1.03, "Ru": -1.47}, "charges_of_unlike_sites_e": {"Ti1": 1.45, "Ti2": 1.44, "Ti3": 1.29, "Ru1": -1.44, "Ru2": -1.5}, "mean_basin_volumes_Å3": {"Ti": 9.4, "Mn": 16.8, "Ru": 19.7}}, "structure": {"cell": {"a": 3.053, "c": 15.287}, "sites": [["Ti", "1a", 0, 0, 0], ["Ti", "2g", 0, 0, 0.2018], ["Ti", "2g", 0, 0, 0.4027], ["Mn", "1d", 0.5, 0.5, 0.5], ["Ru", "2h", 0.5, 0.5, 0.1004], ["Ru", "2h", 0.5, 0.5, 0.3012]], "relaxed_in": "r²SCAN", "starting_structure": "a calculated one from the Open Quantum Materials Database"}, "ground_state": {"method": "r²SCAN", "program": "our DFT code", "energy_above_hull_meV_per_atom": 5, "magnetic_order": "ferromagnetic", "kind_of_order_is_decided_in_this_method": false}, "notes_on_the_results": {"notes": ["The remaining notes are on the crystal's structure and ground state.", "The magnetic order is undecided, since the lowest states are too close to rank with confidence."]}, "run_times": {"this_property": ["Our DFT code, r²SCAN single point with Bader charges (10 atoms, 676 k-points, spin-polarised): 33 s on 16 vCPUs (AMD EPYC)."]}}